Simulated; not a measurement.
{"formula": "Sr3CaTc2N6", "space_group": "P-3m1", "property": "refractive index and optical absorption", "method": {"name": "r²SCAN by independent particles, moved to HSE06's gap, without excitons, local fields, phonons or spin–orbit coupling", "program": "dft", "known_error": "In our tests on 54 crystals with direct gaps over 1.2 eV, it missed the refractive index measured below the gap by 3% on average, while Abbe numbers were about a quarter too high, and absorption near the edge was often only half the measured."}, "notes": ["The onsets share the error of HSE06's gap. In our tests on 150 semiconductors to which it gave 1 to 4 eV, HSE06 missed the measured gap by 0.3 eV on average, and was up to about 1 eV too narrow in ionic ones.", "The remaining notes are on the crystal's structure and ground state.", "The gap in r²SCAN is typically 20 to 30% too narrow, by our tests."], "values": {"refractive_index_at_long_wavelengths": 2.36, "electronic_permittivity": 5.58, "refractive_index_at_589_nm": 2.54, "refractive_index_at_589_nm_by_polarisation": {"across c": 2.6, "along c": 2.4}, "birefringence_at_long_wavelengths": 0.202, "birefringence_at_589_nm": 0.195, "abbe_number": null, "onset_of_direct_absorption_at_1_per_μm_eV": 2.42, "onset_above_band_gap_eV": 0.31, "onset_of_direct_absorption_at_10_per_μm_eV": 3.72, "direct_absorption_at_589_nm_per_μm": 0, "efficiency_of_an_ideal_solar_cell_0.5_μm_thick_by_direct_absorption_percent": 12.8}, "structure": {"cell": {"a": 6.124, "c": 6.888}, "sites": [["Sr", "1a", 0, 0, 0], ["Sr", "2d", "1/3", "2/3", 0.2894], ["Ca", "1b", 0, 0, 0.5], ["Tc", "2d", "1/3", "2/3", 0.7743], ["N", "6i", 0.1701, 0.8299, 0.7264]], "relaxed_in": "r²SCAN", "starting_structure": "a calculated one from the Alexandria database"}, "ground_state": {"method": "r²SCAN", "program": "dft", "energy_above_hull_meV_per_atom": 43, "magnetic_order": "none"}, "notes_on_the_results": {"notes": ["Every transition is moved up by 0.82 eV, which makes the least direct gap 2.26 eV, as in HSE06. The band gap in HSE06 is 2.12 eV, and without phonons nothing is absorbed between the two.", "The transition across r²SCAN's least direct gap, at A, is weak: its Kane energy 2|p|²/m is 0.12 eV, as a mean over polarisations (0.18 across c and 0.00 along c). That is summed over the 2 transitions within about 0.03 eV of the lowest. The first transition at that point whose mean Kane energy is 1 eV or more lies 1.48 eV higher.", "The polarisations' onsets lie close together: their spread, from where one reaches 1 per μm to where all do, is 0.01 eV.", "Up to 9 eV, the mean ε₂, smoothed by 0.1 eV, has peaks of 7.7 at 4.8 eV and 8.4 at 5.7 eV.", "The mean index rises by 0.1846 from 656 to 486 nm, for an Abbe number of 8.3, which doesn't count, since the crystal absorbs at or near those wavelengths.", "Sunlight (AM1.5G) offers 12.1 mA/cm² above the band gap of 2.12 eV, of which a film 500 nm thick on a mirror, with no reflection at its front, absorbs 7.7 by direct transitions. With only the radiative loss of a perfect absorber with that gap, a film's efficiency would be 12.8%."]}, "run_times": {"this_property": ["HSE06 single point with band energies (12 atoms, 100 k-points, bands at 4 k-points): 40 s on 16 vCPUs (Intel Xeon).", "r²SCAN single point with independent-particle optics (12 atoms, 100 k-points, 125 bands, k·p interpolation between the k-points): 56 s on 4 vCPUs (Intel Xeon).", "r²SCAN single point with independent-particle optics (12 atoms, 100 k-points, 1 k-point for the optics, 47 empty bands): 19 s on 4 vCPUs (Intel Xeon).", "Together these used 16 vCPU-minutes."]}}